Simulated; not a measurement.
{"formula": "YAu8Zn2", "space_group": "C2/m", "property": "optical response and colour of a metal", "method": {"name": "r²SCAN", "program": "dft", "known_error": "In our tests on 21 metals, its reflectance near 633 nm missed the measured one by 4 percentage points in the median, but by 19 to 28 in copper, TiN and AuAl₂, and in an earlier test by 38 in VN."}, "notes": ["The spectrum is that of independent particles, without local fields or spin–orbit coupling. The free electrons' damping isn't calculated, but taken as 0.1 eV. The transitions between bands are smeared by 0.1 eV, and their lifetimes, which would smooth peaks and dips, are left out.", "A reflectance is a flat surface's at normal incidence, and the colour is that of its mirror reflection in daylight. They and ε are means over polarisations. The film is free-standing and has that mean ε, and the sunlight is AM1.5G. The sphere is far smaller than the wavelength, and a value for a range is a mean over photon energy.", "r²SCAN puts the filled d bands of Au too high, so any transitions from them begin too low, in a true metal by some tenths of an eV.", "The lowest plasmon is taken as the first energy at which ε₁ rises through zero with an ε₂ under 2, or under 5 if that zero is sharp."], "values": {"unscreened_plasma_energy_of_free_electrons_eV": 4.76, "least_unscreened_plasma_energy_over_polarisations_eV": 4.43, "polarisation_of_plasmon_and_onset": "in the direction in which the crystal conducts best", "lowest_plasmon_eV": null, "interband_onset_eV": null, "reflectance_percent": {"450 nm": 63, "550 nm": 71, "633 nm": 72, "650 nm": 72}, "permittivity_at_633_nm": {"ε1": -17, "ε2": 23}, "interband_ε2": {"0.5 eV": 87, "0.75 eV": 57, "1 eV": 51, "1.25 eV": 48, "1.5 eV": 41, "2 eV": 21, "3 eV": 8.5, "5 eV": 5.7}, "plasmonic_quality_−ε1/ε2_at_633_nm": 0.73, "colour_CIELAB": {"L*": 87, "a*": -1, "b*": 6, "C*": 6}, "sunlight_absorbed_by_an_opaque_piece_percent": 30, "daylight_through_a_10_nm_film_percent": 22, "width_of_hyperbolic_range_eV": 0.0, "absorption_of_a_small_sphere_in_water_um2_per_um3": {"400 to 700 nm": 17, "700 to 1350 nm": 3.1}, "mean_interband_ε2_from_800_to_2500_nm": 54}, "structure": {"cell": {"a": 14.8, "b": 4.057, "c": 6.895, "beta": 109.76}, "sites": [["Y", "2a", 0, 0, 0], ["Au", "4i", 0.1085, 0, 0.4682], ["Au", "4i", 0.1805, 0, 0.9171], ["Au", "4i", 0.3476, 0, 0.7741], ["Au", "4i", 0.4578, 0, 0.2792], ["Zn", "4i", 0.2801, 0, 0.334]], "relaxed_in": "r²SCAN", "starting_structure": "a calculated one from the Alexandria database"}, "ground_state": {"method": "r²SCAN", "program": "dft", "energy_above_hull_meV_per_atom": 22, "magnetic_order": "none"}, "notes_on_the_results": {"notes": ["The free electrons' plasma energy is 4.76 eV (5.1 along b, 4.8 at 52° from a and 4.4 at 32° from c). The plasmon is given for light polarised in the direction in which the crystal conducts best. That polarisation's ε₁ first rises through zero at 5.66 eV, but with an ε₂ of 5.0 that is too damped to count as a plasmon. With such a loss a zero counts only if its width is under a fifth of its energy, and this one's width is more than that energy. That polarisation has no plasmon up to 23 eV.", "For light polarised in the direction in which the crystal conducts best, the ε₂ of the transitions between bands is already over 1 at 0.3 eV, the lowest energy that is looked at, so no onset is given.", "At 633 nm, depending on the polarisation, the reflectance runs from 69 to 74%, a contrast of 4 points by the unrounded values.", "The absorption of a small sphere of it in water has no strong, clear peak between 0.5 and 5 eV, but rises to 75 μm² per μm³ by 5 eV. The sphere's plasmon needs ε₁ near −3.5 and a small ε₂.", "From 1.00 eV to 1.29 eV, ε₁ is negative for one polarisation and positive for another, and that is the widest of several such stretches. But to count as hyperbolic it has to be larger in size than ε₂ in both, and no such range is 0.05 eV wide. Within that stretch it comes nearest at 1.16 eV, where ε is −15 + 50i at 33° from c and 4.5 + 46i at 13° from a."]}, "run_times": {"this_property": ["r²SCAN single point with independent-particle optics (11 atoms, 360 k-points, 180-point k-mesh for the optics, 158 bands, k·p interpolation between the k-points): 50 s on 16 vCPUs (AMD EPYC)."]}}